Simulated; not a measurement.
{"formula": "ZrZnV", "space_group": "Fd-3m", "property": "random alloy", "of": {"alloy": "Zr(Zn1-xVx)2", "x": 0.5}, "method": {"name": "r²SCAN on a special quasirandom cell of 48 atoms, at 0 K and without the entropy of mixing", "program": "The DFT code, and icet 4.0 for the arrangement", "known_error": "We have no test on such alloys, and in our tests on eight alloys of two metals, the mixing energy missed the measured or fitted one by 17 meV per atom on average, and by 48 in Cu–Au."}, "notes": ["In our tests on metals, r²SCAN made strong magnets' moments 14% too large on average, and gave moments to many that have no magnetic order, which can also shift a mixing energy.", "The distances are means over each shared site's 6 nearest atoms."], "caution": "Some of these results are doubtful; see the notes after them.", "values": {"mixing_energy_meV_per_atom": 15.8, "interaction_parameter_eV_per_shared_site": 0.095, "formation_energy_eV_per_atom": -0.146, "net_spin_moment_μB_per_atom": null, "mean_sizes_of_spin_moments_in_atomic_spheres_μB": {"Zr": 0.22, "V": 1.27}, "density_g_per_cm3": 6.78, "volume_Å3_per_atom": 16.95, "volume_above_vegards_law_percent": 0.0, "mean_nearest_neighbour_distances_Å": {"Zn–Zn": 2.6, "Zn–V": 2.66, "V–V": 2.56}}, "structure": {"origin_choice": 2, "cell": {"a": 7.41}, "sites": [["Zr", "8a", 0.125, 0.125, 0.125], [{"Zn": 0.5, "V": 0.5}, "16d", 0.5, 0.5, 0.5]], "relaxed_in": "r²SCAN", "starting_structure": "one between the relaxed ZrZn2 and ZrV2, both begun in the structure of ZrZn2, which is a measured one from the Crystallography Open Database"}, "ground_state": {"method": "r²SCAN", "program": "dft", "energy_above_hull_meV_per_atom": 69}, "notes_on_the_results": {"notes": ["Those differ slightly, which adds to the error of any difference between the runs, and can by itself fail a check.", "Among measured and predicted phases the hull is of ZrZn (Pm-3m) and V, and lies 53 meV per atom below the end members in this structure, from which the mixing energy is taken.", "The mixing energy takes the end members on the cell's own k-points, and would be 16.1 meV per atom with them on their usual meshes. In our tests on small cells of metals, the k-points left errors of up to 4 meV per atom in the mixing energy.", "The cell's spins were started in the antiferromagnetic order that was found for ZrV2. Another cell, which was started in ZrZn2's order, gave a mixing energy of 18.1 meV per atom, at x = 0.5. No other start was tried, so a lower state may exist, and a real alloy's spins may be disordered. The mixing energy is taken from each end member's own lowest state, which for ZrZn2 is ferromagnetic.", "ZrV2 has no spin on some or all of the sites of Zr, whose spins were started all parallel, which needn't be their own order.", "Of its spins, 1 of the 8 on Zr and 4 of the 16 on V ended reversed.", "The cell's net moment of 0.03 μB per atom doesn't count as a value, since it depends on how this one arrangement shares the atoms between the two directions of spin.", "The structure is the supercell's average, in ZrZn2's symmetry, and the atoms lie up to 0.18 Å from its sites. A learned potential took the relaxation's first steps, and DFT finished it.", "The formation energy is relative to ω-Zr (lower in r²SCAN than its usual form), hcp Zn and bcc V."]}, "run_times": {"this_property": ["r²SCAN single point, 7 runs: from 4 s (6 atoms, 432 k-points, spin-polarised, light settings) to 11 s (12 atoms, 256 k-points, spin-polarised, light settings) on 4 vCPUs (AMD EPYC), summing to 48 s.", "r²SCAN single point, 3 runs (spin-polarised): from 7 s (12 atoms, 216 k-points, light settings) to 14 s (24 atoms, 108 k-points, light settings) on 16 vCPUs, summing to 30 s.", "r²SCAN relaxation (6 atoms, 7×7×7 k-mesh, spin-polarised, 4 steps): 7 s on 4 vCPUs (AMD EPYC).", "r²SCAN relaxation (12 atoms, 196 k-points, spin-polarised, 5 steps): 9 s on 16 vCPUs (Intel Xeon).", "r²SCAN single point, 5 runs (spin-polarised): from 13 s (6 atoms, 4×4×4 k-mesh) to 2.5 min (12 atoms, 216 k-points, light settings) on 4 vCPUs, summing to 3.5 min.", "r²SCAN single point with band energies (6 atoms, 1,024 k-points, bands at 96 k-points, spin-polarised): 11 s on 4 vCPUs (AMD EPYC).", "The learned potential PET-OMat, first guess at the structure, which DFT may not use (6 atoms): 11 s on 4 vCPUs (AMD EPYC).", "r²SCAN single point, 30 runs: from 3 s (6 atoms, 432 k-points, light settings) to 84 s (12 atoms, 216 k-points, spin-polarised, light settings) on 4 vCPUs, summing to 12 min.", "r²SCAN single point, 8 runs (spin-polarised): from 14 s (12 atoms, 490 k-points) to 23 min (48 atoms, 5×5×5 k-mesh) on 16 vCPUs, summing to 44 min.", "r²SCAN relaxation, 5 runs (6 atoms): from 12 s (7×7×7 k-mesh, 5 steps) to 20 s (5×5×5 k-mesh, spin-polarised, 7 steps) on 4 vCPUs (Intel Xeon), summing to 71 s.", "r²SCAN relaxation, 10 runs (spin-polarised): from 7 s (6 atoms, 7×7×7 k-mesh, 6 steps) to 18 min (48 atoms, 48 k-points, 5 steps) on 16 vCPUs, summing to 33 min.", "r²SCAN single point with band energies (12 atoms, 490 k-points, bands at 123 k-points, spin-polarised): 77 s on 16 vCPUs (Intel Xeon).", "The learned potential PET-OMat, relaxations of the shaken end members, with the choice of their supercell, 2 runs (48 atoms): 16 to 17 s each on 4 vCPUs (Intel Xeon).", "icet and the learned potential PET-OMat, search for a special quasirandom structure, and its relaxation to start DFT from, 2 runs (48 atoms): 26 to 27 s each on 4 vCPUs (Intel Xeon).", "r²SCAN relaxation, unconverged (48 atoms, 48 k-points, spin-polarised, 6 steps): 30 min on 16 vCPUs (Intel Xeon).", "Together these used 30 vCPU-hours.", "Its runs, timed or not, include those on its pure end members."]}}